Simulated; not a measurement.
{"formula": "Cs2Hg3S4", "space_group": "Ibam", "property": "relaxed structure and ground state", "method": {"name": "r²SCAN", "program": "VASP 6.6.1", "in_general": "The crystal is relaxed with density functional theory in VASP, a plane-wave PAW code, using r²SCAN, a meta-GGA functional, with spin. DFT starts from a learned potential's guess (PET-MAD or PET-OMat) where that lies near the starting structure, and from the starting structure too where the guess goes far. A few collinear magnetic orders are tried wherever a moment survives, and the relaxation keeps the starting symmetry unless such an order lowers it. All this is at 0 K, for perfectly ordered crystals, without zero-point energy, spin–orbit coupling, a Hubbard U or long-range dispersion forces. VASP gives the energies, forces and stresses, and our own optimiser moves the atoms and the cell, with the stress corrected for the finite cutoff."}, "values": {"volume_Å3_per_atom": 30.13, "density_g_per_cm3": 6.1, "formation_energy_eV_per_atom": -0.736, "cohesive_energy_eV_per_atom": 2.34, "band_gap_eV": 2.26, "least_direct_gap_eV": 2.28, "magnetic_order": "none"}, "structure": {"cell": {"a": 6.327, "b": 11.796, "c": 14.535}, "sites": [["Cs", "8j", 0.2427, 0.3786, 0], ["Hg", "4a", 0, 0, 0.25], ["Hg", "8g", 0, 0.3455, 0.25], ["S", "16k", 0.2232, 0.1312, 0.1433]], "relaxed_in": "r²SCAN", "starting_structure": "a measured one from the Crystallography Open Database", "before_relaxation": {"space_group": "Ibam", "cell": {"a": 6.278, "b": 11.601, "c": 14.431}, "sites": [["Cs", "8j", 0.2418, 0.3788, 0], ["Hg", "4a", 0, 0, 0.25], ["Hg", "8g", 0, 0.3402, 0.25], ["S", "16k", 0.2205, 0.1316, 0.143]]}}, "measured": ["Measured at 293 K: a = 6.278 Å, b = 11.601 Å and c = 14.431 Å (Islam et al., Chemistry of Materials, 2014; COD 4002165). The relaxed volume is 3.2% larger. In the measured cell, the relaxed fractional coordinates put every atom within 0.07 Å of its measured place."], "notes_on_the_results": {"notes": ["Relaxed Cs₂Hg₃S₄: space group Ibam, 18 atoms in the primitive cell, 30.13 Å³ per atom, 6.10 g/cm³", "Neighbours: Cs has 8 S at 3.59 to 3.89 Å [CsS₈ cube]. Hg1 has 4 S at 2.61 Å [HgS₄ tetrahedron, angles 107 to 114°]. Hg2 has 2 S at 2.36 Å (167° apart) [2 more S at 3.28 Å]. S has 2 Hg at 2.36 and 2.61 Å (95° apart) and 4 Cs at 3.59 to 3.89 Å. The shortest Hg–Hg distance is 3.64 Å and Cs–Hg 3.96 Å.", "Formation energy: −0.736 eV per atom, from bcc Cs (space group Im-3m), solid Hg (space group R-3m) and orthorhombic S₈ (space group Fddd).", "Magnetism: no moments survive from a start with parallel spins.", "Band gap (r²SCAN): 2.26 eV, indirect, from a point near k = (0.21, 0, 0) to Γ. At their nearest, the two edges' k-points lie 0.21 Å⁻¹ apart. The least direct gap is 2.28 eV, at Γ. Here k is in the reciprocal axes of the conventional cell."]}, "run_times": {"this_calculation": ["VASP, r²SCAN single point (18 atoms, 12 k-points, spin-polarised, light settings): 8.8 min on 4 vCPUs (AMD EPYC).", "VASP, r²SCAN single point (18 atoms, 45 k-points): 3.6 min on 16 vCPUs (AMD EPYC).", "The learned potential PET-OMat, finite-difference Hessian to precondition DFT's relaxation (18 atoms): 15 s on 4 vCPUs (AMD EPYC).", "VASP, r²SCAN relaxation (18 atoms, 12 k-points, 3 steps): 5.5 min on 16 vCPUs (AMD EPYC).", "VASP, r²SCAN single point with band energies (18 atoms, 24 k-points, bands at 70 k-points): 8.0 min on 16 vCPUs (Intel Xeon).", "Together these used 5.2 vCPU-hours."]}}